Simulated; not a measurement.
{"formula": "CdInPS", "space_group": "R3m", "property": "surface energy and band edges", "of": {"face": "(0 1 -1 8)", "terminations": ["CdInPS, with CdInPS at 2.08 Å beneath it as cut", "CdInPS, with CdInPS at 2.08 Å beneath it as cut"]}, "method": {"name": "r²SCAN+rVV10 on a slab, with HSE06 for the band edges that are marked so", "program": "dft", "known_error": "In our tests on ten faces, ionisation energies were on average 0.4 eV off in HSE06 and 0.8 in r²SCAN, and up to 1.1 and 1.7 too low (MgO), and seven faces' affinities 0.3 and 0.4 eV off on average, and up to 0.9 and 1.2; the surface energy is untested."}, "notes": ["The cut breaks 2.1 Cd–P (2.53 Å), 2.1 Cd–S (2.57 Å), 2.1 In–P (2.52 Å) and 2.1 In–S (2.53 Å) bonds per nm², for the two new faces together.", "The slab's two sides end in the same planes, but their atoms may lie differently, so its energy and stress are their means, and any pair of numbers has one for each.", "The slab is bare and stoichiometric. A learned potential (PET-OMat) chose its cut and starting positions, from which r²SCAN+rVV10 relaxed it, with its middle held. A reconstruction may have been missed.", "The remaining notes are on the crystal's structure and ground state.", "The gap in r²SCAN+rVV10 is typically 20 to 30% too narrow, by our tests."], "values": {"mean_surface_energy_J_per_m2": 0.71, "ionisation_energy_eV": [5.61, 5.77], "electron_affinity_eV": [4.47, 4.63], "ionisation_energy_hse06_eV": [5.83, 6.01], "electron_affinity_hse06_eV": [4.25, 4.43], "mean_tensile_surface_stress_averaged_over_directions_N_per_m": 0.4, "outer_atoms_move_out_from_slab_middle_A": [{"S": 0.17, "In": -0.53, "P": 0.22, "Cd": -0.36}, {"S": 0.1, "In": -0.33, "P": 0.3, "Cd": -0.57}]}, "structure": {"cell": {"a": 4.148, "c": 20.371}, "sites": [["Cd", "3a", 0, 0, 0], ["In", "3a", 0, 0, 0.4966], ["P", "3a", 0, 0, 0.1242], ["S", "3a", 0, 0, 0.6208]], "relaxed_in": "r²SCAN+rVV10", "starting_structure": "a calculated one, made by putting other elements into a structure from the Materials Project or the Crystallography Open Database and relaxing it with the learned potential PET-OMat", "slab": {"atoms": 40, "thickness_A": 20.8, "surface_cell": {"a": 4.15, "b": 11.74, "gamma": 90.0}}}, "ground_state": {"method": "r²SCAN+rVV10", "program": "dft", "energy_above_hull_meV_per_atom": 12, "magnetic_order": "none"}, "run_times": {"this_property": ["The learned potential PET-OMat, first guess at the structure, which DFT may not use (4 atoms): 14 s on 4 vCPUs (Intel Xeon).", "The learned potential PET-OMat, screening and relaxations of candidate slabs, 3 runs (at most 128 atoms): from 22 s (1 face) to 1.9 min (12 faces) on 16 vCPUs, summing to 3.0 min.", "r²SCAN+rVV10 relaxation in a fixed cell, 7 runs (cell with vacuum): from 17 s (16 atoms, 16 k-points, 6 steps) to 49 s (24 atoms, 36 k-points, 6 steps) on 16 vCPUs (AMD EPYC), summing to 3.9 min.", "r²SCAN+rVV10 single point, 12 runs: from 17 s (28 atoms, 9 k-points, cell with vacuum) to 3.5 min (24 atoms, 112 k-points, cell with vacuum) on 16 vCPUs (AMD EPYC), summing to 12 min.", "r²SCAN+rVV10 single point, 9 runs: from 7 s (4 atoms, 108 k-points) to 76 s (4 atoms, 2,128 k-points) on 4 vCPUs (AMD EPYC), summing to 3.4 min.", "r²SCAN+rVV10 single point with band energies, 3 runs (cell with vacuum): from 53 s (40 atoms, 9 k-points, bands at 20 k-points) to 97 s (24 atoms, 112 k-points, bands at 32 k-points) on 16 vCPUs (AMD EPYC), summing to 3.8 min.", "r²SCAN+rVV10 single point with band energies, 2 runs (4 atoms, bands at 1 k-point): 6 s (64 k-points) and 7 s (196 k-points) on 4 vCPUs (AMD EPYC).", "HSE06 single point (4 atoms, 196 k-points): 8 s on 16 vCPUs (AMD EPYC).", "HSE06 single point, 3 runs (cell with vacuum): from 4.5 min (28 atoms, 4 k-points) to 10 min (28 atoms, 6 k-points) on 16 vCPUs (AMD EPYC), summing to 22 min.", "Together these used 12 vCPU-hours.", "These runs were for 4 cuts of its faces together."]}}